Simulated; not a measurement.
{"formula": "Sc2HfCo2", "space_group": "Cmmm", "property": "electric field gradients and quadrupole couplings", "method": {"name": "r²SCAN", "program": "dft", "known_error": "In our tests on 74 crystals, none a known magnet or with a U, 83 quadrupole couplings lay typically 10% from the measured ones, but small ones can be far off, and in four salts with nearly degenerate d orbitals Fe's Mössbauer splittings were mostly 1.6 to 3 times too large."}, "notes": ["The gradients are for atoms at rest. Vzz is the tensor's principal value of largest size. A coupling is the size of eQVzz/h, for the isotope's tabulated quadrupole moment Q (Stone, IAEA, INDC(NDS)-0833, 2021).", "Spin–orbit coupling is left out, which can move the gradients at and beside Hf. In our tests it moved some heavy elements' by next to nothing, and Bi's in Bi₂Se₃ by over half.", "The gradients are those of the magnetic state, whose order, uneven filling of the orbitals or slight distortion can give a site a gradient or an asymmetry that the structure's symmetry forbids. Where it makes a site's atoms differ, the largest is given. An NQR line leaves out the hyperfine field of that order, which would split it.", "The remaining notes are on the crystal's structure and ground state.", "r²SCAN puts the magnetic metals Cr, Fe and Co too low in energy beside many of their compounds, so one that has been made can seem unstable, most of all where that element is among its competing phases.", "r²SCAN can give a metal moments that are too large, or that the real one lacks, and can choose the wrong order."], "caution": "Some of these results are doubtful; see the notes after them.", "values": {"sites": {"Sc": {"Vzz_1e21_V_per_m2": 0.88, "asymmetry": 0.92, "Vzz_axis": "along c", "isotope": "45Sc", "quadrupole_coupling_size_MHz": 4.68, "highest_NQR_line_MHz": 0.911}, "Hf": {"Vzz_1e21_V_per_m2": -1.36, "asymmetry": 0.11, "isotope": "177Hf", "quadrupole_coupling_size_MHz": 110, "highest_NQR_line_MHz": 23.6}, "Co": {"Vzz_1e21_V_per_m2": 0.41, "asymmetry": 0.09, "isotope": "59Co", "quadrupole_coupling_size_MHz": 4.15, "highest_NQR_line_MHz": 0.888}}}, "structure": {"cell": {"a": 3.148, "b": 18.782, "c": 3.102}, "sites": [["Sc", "4i", 0, 0.1677, 0], ["Hf", "2a", 0, 0, 0], ["Co", "4j", 0, 0.4169, 0.5]], "relaxed_in": "r²SCAN", "starting_structure": "a calculated one from the Alexandria database"}, "ground_state": {"method": "r²SCAN", "program": "dft", "energy_above_hull_meV_per_atom": 68, "magnetic_order": "antiferromagnetic"}, "notes_on_the_results": {"notes": ["At Hf and Co, a coarser mesh of k-points may change the gradient by up to a quarter, or by 0.04 × 10²¹ V/m² where it is small.", "Where the asymmetry is near 1, Vzz's sign and axis say little."]}, "run_times": {"this_property": ["r²SCAN single point with electric field gradients, 2 runs (10 atoms, spin-polarised): 43 s (1,122 k-points) and 2.5 min (2,028 k-points) on 16 vCPUs."]}}